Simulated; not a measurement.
{"formula": "C7H15NO3", "space_group": "P2_1", "property": "effective masses", "method": {"name": "r²SCAN+rVV10 without spin–orbit coupling or phonons, as the bare bands' conductivity masses, averaged over each edge's carriers at 300 K", "program": "The DFT code and BoltzTraP2 26.3.1"}, "notes": ["A carrier's mass is the harmonic mean over directions.", "The distance to the next band is the least at one k-point, among the states within 0.1 eV of the edge.", "A density-of-states mass gives the effective density of states at 300 K, and can lie under the conductivity mass where a band isn't parabolic.", "Values are capped at 50 mₑ. A heavier mass is only rough, and the interpolation's noise can make it far too light.", "Coordinates of k are in the reciprocal axes of the conventional cell.", "The remaining notes are on the crystal's structure and ground state.", "In a crystal of molecules, the gap in r²SCAN+rVV10 was typically 35 to 45% narrower than by G₀W₀ in our tests."], "caution": "Some of these results are doubtful; see the notes after them.", "values": {"electron_mass_mₑ": 2.9, "electron_masses_by_direction_mₑ": {"along c": 1.5, "along b": 3.3, "normal to the bc plane": 23}, "electron_density_of_states_mass_mₑ": 4.5, "effective_density_of_conduction_states_at_300_K_per_cm3": 2.4e+20, "conduction_bottom_at": "zone-boundary point k = (0.5, 0, 0)", "distance_to_the_next_conduction_band_eV": 0.02, "hole_mass_mₑ": "over 50", "hole_masses_by_direction_mₑ": {"along c": 36, "along b": "over 50", "normal to the bc plane": "over 50"}, "hole_density_of_states_mass_mₑ": 34, "effective_density_of_valence_states_at_300_K_per_cm3": 4.9e+21, "valence_top_at": "Γ", "distance_to_the_next_valence_band_eV": 0.0}, "structure": {"cell": {"a": 7.494, "b": 5.676, "c": 9.286, "beta": 98.31}, "sites": [["C", "2a", 0.0828, 0.0021, 0.1335], ["C", "2a", 0.1783, 0.0259, 0.7133], ["C", "2a", 0.209, 0, 0.4454], ["C", "2a", 0.2724, 0.9055, 0.5983], ["C", "2a", 0.3047, 0.8519, 0.3431], ["C", "2a", 0.303, 0.7056, 0.0964], ["C", "2a", 0.4014, 0.1056, 0.1543], ["H", "2a", 0.0118, 0.3672, 0.8414], ["H", "2a", 0.0603, 0.1679, 0.1869], ["H", "2a", 0.073, 0.0293, 0.0164], ["H", "2a", 0.0627, -0.0258, 0.4194], ["H", "2a", 0.1423, 0.3304, 0.3968], ["H", "2a", 0.2033, 0.5743, 0.1154], ["H", "2a", 0.2452, 0.7157, 0.6004], ["H", "2a", 0.2586, 0.6712, 0.3494], ["H", "2a", 0.2867, 0.7577, -0.0177], ["H", "2a", 0.3876, 0.2505, 0.2281], ["H", "2a", 0.3682, 0.1578, 0.0408], ["H", "2a", 0.4178, 0.9327, 0.6223], ["H", "2a", 0.4508, 0.8588, 0.3747], ["H", "2a", 0.4402, 0.6448, 0.1328], ["H", "2a", 0.4637, 0.5298, 0.8237], ["O", "2a", -0.0095, 0.4941, 0.2945], ["O", "2a", 0.2707, 0.1461, 0.8096], ["O", "2a", 0.2516, 0.2431, 0.4404], ["N", "2a", 0.2708, 0.9188, 0.1833]], "relaxed_in": "r²SCAN+rVV10", "starting_structure": "a measured one from the Crystallography Open Database"}, "ground_state": {"method": "r²SCAN+rVV10", "program": "dft", "energy_above_hull_meV_per_atom": 139, "magnetic_order": "none"}, "notes_on_the_results": {"notes": ["The valence band comes within 0.02 eV of its top at the zone-boundary point k = (0.5, 0, 0) too.", "Holes, whose edge lies at Γ: 35.5 mₑ along c, 140 along b and 160 normal to the bc plane, with a harmonic mean of 72. Their band comes within 0.02 eV of that edge at the zone-boundary point k = (0.5, 0, 0), where the gap counts as direct. Their density-of-states mass, with all bands and valleys, is 33.6 mₑ. Two bands meet at the edge, to within 5 meV.", "HSE06 puts the conduction bottom near k = (0.33, 0, 0), so the electrons' masses may differ from these.", "The remaining notes are on the crystal's structure and ground state.", "Its volume ends 7% smaller and its cell's b ends 7% shorter than in the measured structure from which it began. The calculation leaves out thermal and zero-point expansion."], "on_the_method": {"known_error": "We have no test on crystals of molecules or on bands as narrow as its holes', whose masses depend strongly on the functional, and whose real carriers often hop as small polarons."}}, "run_times": {"this_property": ["r²SCAN+rVV10 single point with band energies, 6 runs (52 atoms, 24 k-points): from 7 s (bands at 2 k-points) to 49 s (bands at 320 k-points) on 16 vCPUs (AMD EPYC), summing to 3.2 min.", "BoltzTraP2, band interpolation and Boltzmann transport (52 atoms, 8 bands, 558 irreducible k-points): 5 s on 4 vCPUs (Intel Xeon).", "Together these used 52 vCPU-minutes."]}}